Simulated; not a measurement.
{"material": "amorphous SiO₂/largely crystalline HfO₂ with an oxide layer of 75% Sm and 25% Rb", "family": "dipole layers between amorphous silica and largely crystalline hafnia", "design": {"dopant": "Rb", "codopant": "Sm", "share": 75}, "added_cations_1e14_per_cm2": {"Rb": 1.81, "Sm": 5.44}, "method": "Learned potentials made this structure. NEP89 quenched the two films, and PET-MAD relaxed them, and then, with every mass set to 25 u, melted the middle of the stack at 5000 K, held it at 3200 K for 4.5 ps, cooled it to 1400 K in 9 ps and then to 100 K, and relaxed it. r²SCAN in our DFT code at 500 eV (PAW, Γ point, dipole correction) then relaxed it for up to 12 steps, towards 0.12 eV/Å. Atoms tagged 0 stayed where the potentials put them, and those tagged 2 moved as one body. The undoped stacks' and crystalline oxides' values were calculated beforehand in our DFT code, with the same PAW files. A threshold shift is the vacuum step of a blank, which is the same stack with a layer of HfO₂, less this stack's. The learned potential is poor for open 4f shells, so it melted Y in place of Sm, and only the DFT relaxation tells the two apart. There Sm is trivalent, with its 4f electrons held in the core, so their levels are left out of the gap.", "check_against_measurements": "This method missed its check: for six elements, differences between mean shifts were 0.32 V off, where 0.25 was allowed and predicting no change gives 0.44. That supports a large change's direction, and not its size. The other quantities are unchecked. No measured shift was compared for Rb. No measured shift was compared for Sm.", "limits": "There is no silicon channel, gate metal or fixed charge, and the layer was put at the interface by hand. The potentials have no explicit long-range electrostatics. PET-MAD's energies favour large dipoles more than r²SCAN's do, so it probably exaggerates differences between layers. The slab's free faces can set its gap. The melt's height is fixed by an assumed volume for each oxide, which the added thickness mostly repeats.", "note": "This is one small glass. Its step scatters from glass to glass by 0.6 to 1.2 V, depending on the layer, so only the mean of many is a prediction. A state's shares are as our DFT code divides it among the atoms, and another division would give other shares.", "caution": "Some of these results are doubtful; see the notes after them.", "zero_of_the_shifts": "The blank only adds HfO₂ to HfO₂, which should shift nothing, yet its vacuum step lies 0.26 ± 0.05 V from that of the stack with no layer, for an unknown cause. So the zero of these shifts is unsure by about that much, and those from the blank were mostly more negative than the measured ones.", "threshold_shift_of_all_cells_V": {"mean": -0.799, "standard_error": 0.088, "cells": 126, "mean_from_the_stack_with_no_layer": -0.53}, "r2SCAN": {"vacuum_step_hafnia_less_silica_eV": -0.043, "slab_gap_eV": 4.266, "highest_filled_state_shares": {"O": 0.95, "Si": 0.0, "Hf": 0.05, "Rb": 0.0, "Sm": 0.0}, "lowest_empty_state_shares": {"O": 0.68, "Si": 0.16, "Hf": 0.04, "Rb": 0.03, "Sm": 0.09}, "threshold_shift_V": -1.853, "largest_force_left_eV_per_angstrom": 0.169, "dopants": {"Rb": {"effective_coordination_number": 7.72, "oxygen_bond_angstrom": 3.012, "share_of_its_oxygens_on_Si": 0.75, "share_of_its_oxygens_on_Hf": 0.35}, "Sm": {"effective_coordination_number": 5.79, "oxygen_bond_angstrom": 2.333, "share_of_its_oxygens_on_Si": 0.52, "share_of_its_oxygens_on_Hf": 0.63}}, "Si_O_Si_bridges": 39, "oxygens_on_one_Si": 18, "O_O_bonds": 0}, "structure_from_the_learned_potentials": {"cell_angstrom": [10.5, 10.5, 29.0], "elements": "O O O O Si Si O Si Si Si Si O O Si O O O O Si O O O Si O O O Si Si O Si Si Si Si O O O O Si O O O Si O Si O O O O Si O O O O O O Si Si O Si O O O O O Si O O O O Si O O Hf O O O O O O O O O O O O O O Hf O Hf O Hf O O Hf O O O O O Hf Hf O Hf O O O O O Hf O Hf Hf Hf O Hf O Hf O Hf O O O O O O Hf Hf Hf O Hf O O O Hf Hf Hf O O O O Hf Hf O Rb O O O Sm O O O Sm Sm Sm Sm Rb O O O O Sm", "tags": "111001101011111101001001001001000101011101111011100000110100111010100101112111121122211222112212121121212222222112221212121211122212112121121112111111111111111111", "positions_angstrom": [[1.245, 3.698, 10.775], [9.354, 7.047, 11.588], [1.47, 4.077, 13.458], [1.158, 9.436, 7.121], [10.282, 9.322, 7.927], [6.033, 7.62, 16.379], [2.998, 0.271, 10.514], [3.871, 9.848, 6.435], [2.251, 3.666, 12.068], [7.702, 5.45, 6.387], [4.023, 0.092, 9.328], [3.382, 4.757, 11.641], [1.023, 6.288, 10.345], [10.472, 9.588, 15.618], [4.553, 7.028, 10.786], [1.155, 6.556, 12.987], [6.388, 6.367, 6.188], [9.092, 8.677, 15.775], [8.786, 3.986, 8.78], [4.925, 8.612, 6.265], [10.272, 4.583, 8.8], [4.45, 1.598, 8.757], [5.206, 7.167, 6.948], [7.255, 2.063, 13.413], [5.641, 7.363, 8.513], [8.546, 9.056, 5.347], [1.272, 5.522, 14.249], [4.771, 2.083, 7.244], [7.656, 3.997, 5.652], [1.094, 4.847, 9.63], [1.164, 9.407, 5.509], [3.706, 4.853, 7.844], [9.131, 0.048, 5.75], [4.651, 4.846, 9.183], [3.899, 6.18, 6.908], [8.286, 3.491, 10.199], [9.299, 10.493, 7.38], [8.234, 8.198, 11.873], [8.992, 9.661, 11.597], [2.59, 5.874, 15.088], [9.624, 7.906, 7.467], [0.053, 9.822, 11.093], [0.996, 8.593, 14.883], [6.383, 2.356, 14.774], [5.234, 9.617, 9.882], [0.422, 7.996, 5.101], [0.788, 0.607, 11.697], [5.961, 4.902, 11.461], [4.633, 5.352, 10.761], [3.931, 3.467, 7.012], [6.352, 2.299, 7.111], [4.395, 0.877, 6.2], [0.125, 0.099, 5.044], [2.744, 9.601, 5.251], [0.621, 10.186, 16.987], [2.435, 0.598, 12.03], [9.46, 7.758, 5.831], [0.964, 8.585, 11.544], [7.792, 2.586, 6.458], [8.871, 6.288, 5.611], [4.794, 7.06, 15.555], [7.855, 8.237, 13.444], [6.486, 9.145, 16.119], [8.246, 1.367, 5.468], [5.596, 8.005, 10.003], [8.867, 2.793, 7.669], [2.803, 2.17, 12.31], [2.251, 5.004, 8.542], [7.91, 5.144, 7.992], [0.487, 7.059, 11.626], [3.472, 9.816, 8.023], [10.427, 9.694, 9.474], [2.189, 2.809, 18.43], [5.394, 1.028, 14.92], [1.524, 9.542, 23.953], [9.841, 0.315, 14.746], [7.277, 6.503, 16.255], [8.506, 9.517, 20.325], [5.848, 7.565, 18.026], [6.766, 6.043, 23.956], [8.519, 0.778, 18.259], [3.242, 6.053, 20.339], [1.838, 7.791, 22.137], [9.581, 9.546, 23.904], [9.578, 6.051, 23.911], [5.542, 0.817, 17.915], [8.55, 2.585, 20.295], [5.618, 0.794, 23.525], [4.368, 4.301, 21.943], [8.21, 6.047, 22.434], [5.81, 6.076, 20.057], [1.955, 9.358, 18.271], [4.368, 0.794, 21.938], [7.094, 4.296, 22.14], [7.304, 5.991, 18.599], [7.093, 0.795, 22.14], [3.174, 2.713, 20.196], [4.324, 6.054, 23.902], [8.46, 7.684, 18.424], [10.439, 5.671, 15.15], [5.622, 4.295, 23.528], [4.523, 0.756, 19.809], [7.092, 7.795, 22.143], [4.721, 4.344, 19.813], [1.841, 0.794, 22.136], [9.62, 0.795, 21.95], [9.58, 2.545, 23.905], [6.767, 9.545, 23.956], [1.839, 4.298, 22.131], [2.956, 9.543, 22.42], [4.325, 9.546, 23.893], [9.7, 0.759, 19.847], [4.144, 0.852, 16.476], [0.376, 0.793, 23.531], [9.62, 4.298, 21.951], [5.618, 7.794, 23.529], [0.482, 2.283, 19.434], [0.376, 4.294, 23.532], [0.497, 9.672, 19.729], [0.374, 7.792, 23.535], [3.266, 9.61, 16.371], [1.522, 6.04, 23.954], [0.849, 4.393, 18.222], [1.523, 2.547, 23.948], [5.663, 2.526, 19.885], [2.944, 0.801, 18.412], [9.85, 4.233, 19.778], [2.959, 6.045, 22.423], [8.208, 9.545, 22.432], [4.326, 2.546, 23.892], [1.887, 6.086, 18.788], [6.767, 2.545, 23.952], [3.352, 4.581, 18.258], [5.68, 9.558, 19.886], [8.21, 2.545, 22.431], [9.862, 7.834, 19.821], [2.957, 2.546, 22.418], [3.193, 9.485, 20.235], [8.482, 5.943, 20.298], [9.621, 7.792, 21.95], [0.472, 6.02, 20.191], [8.746, 6.74, 14.876], [4.577, 7.81, 19.821], [4.368, 7.794, 21.94], [10.158, 2.838, 15.741], [8.233, 5.407, 13.603], [5.563, 3.73, 14.794], [3.134, 2.613, 16.544], [7.199, 2.572, 18.221], [2.967, 10.086, 13.13], [5.893, 4.495, 17.985], [3.216, 7.674, 18.329], [4.308, 4.802, 16.123], [7.786, 10.291, 14.68], [7.243, 9.537, 18.356], [3.012, 8.369, 14.576], [7.62, 0.811, 9.638], [7.423, 2.119, 16.006], [8.569, 4.389, 18.236], [0.726, 7.646, 18.237], [7.028, 8.056, 10.794], [7.584, 3.952, 12.248]]}, "structure_after_r2SCAN": {"cell_angstrom": [10.5, 10.5, 29.0], "elements": "O O O O Si Si O Si Si Si Si O O Si O O O O Si O O O Si O O O Si Si O Si Si Si Si O O O O Si O O O Si O Si O O O O Si O O O O O O Si Si O Si O O O O O Si O O O O Si O O Hf O O O O O O O O O O O O O O Hf O Hf O Hf O O Hf O O O O O Hf Hf O Hf O O O O O Hf O Hf Hf Hf O Hf O Hf O Hf O O O O O O Hf Hf Hf O Hf O O O Hf Hf Hf O O O O Hf Hf O Rb O O O Sm O O O Sm Sm Sm Sm Rb O O O O Sm", "tags": "111001101011111101001001001001000101011101111011100000110100111010100101112111121122211222112212121121212222222112221212121211122212112121121112111111111111111111", "positions_angstrom": [[1.235, 3.729, 10.733], [9.312, 7.061, 11.229], [1.462, 3.974, 13.388], [1.158, 9.436, 7.121], [10.282, 9.322, 7.927], [6.061, 7.633, 15.921], [2.922, 0.253, 10.447], [3.871, 9.848, 6.435], [2.264, 3.661, 11.993], [7.702, 5.45, 6.387], [3.998, 0.104, 9.313], [3.405, 4.768, 11.628], [1.097, 6.338, 10.293], [10.417, 9.641, 15.445], [4.392, 7.108, 10.706], [0.934, 6.426, 12.92], [6.388, 6.367, 6.188], [8.928, 9.009, 15.807], [8.786, 3.986, 8.78], [4.925, 8.612, 6.265], [10.259, 4.617, 8.784], [4.45, 1.598, 8.757], [5.206, 7.167, 6.948], [7.248, 1.925, 12.942], [5.641, 7.363, 8.513], [8.546, 9.056, 5.347], [1.22, 5.397, 14.176], [4.771, 2.083, 7.244], [7.656, 3.997, 5.652], [1.082, 4.882, 9.6], [1.164, 9.407, 5.509], [3.706, 4.853, 7.844], [9.131, 0.048, 5.75], [4.646, 4.852, 9.179], [3.899, 6.18, 6.908], [8.272, 3.531, 10.194], [9.299, 10.493, 7.38], [8.23, 8.161, 11.732], [8.927, 9.681, 11.508], [2.593, 5.848, 14.857], [9.624, 7.906, 7.467], [0.014, 9.823, 11.082], [0.592, 8.281, 14.797], [6.39, 2.301, 14.298], [5.205, 9.649, 9.879], [0.422, 7.996, 5.101], [0.733, 0.647, 11.613], [5.991, 5.211, 11.394], [4.601, 5.443, 10.725], [3.931, 3.467, 7.012], [6.352, 2.299, 7.111], [4.395, 0.877, 6.2], [0.125, 0.099, 5.044], [2.744, 9.601, 5.251], [0.752, 10.282, 16.663], [2.371, 0.627, 11.945], [9.46, 7.758, 5.831], [0.873, 8.581, 11.65], [7.792, 2.586, 6.458], [8.871, 6.288, 5.611], [4.831, 6.995, 15.131], [8.031, 8.172, 13.319], [6.326, 9.184, 15.581], [8.246, 1.367, 5.468], [5.521, 8.033, 9.982], [8.867, 2.793, 7.669], [2.835, 2.171, 12.18], [2.251, 5.004, 8.542], [7.91, 5.144, 7.992], [0.413, 7.041, 11.539], [3.472, 9.816, 8.023], [10.473, 9.628, 9.473], [2.312, 2.802, 18.067], [5.232, 1.174, 14.455], [1.665, 9.546, 23.554], [9.997, 0.25, 14.334], [7.38, 6.604, 15.851], [8.637, 9.529, 19.901], [5.935, 7.566, 17.58], [6.907, 6.048, 23.557], [8.754, 0.831, 17.81], [3.371, 6.04, 19.939], [1.979, 7.796, 21.737], [9.722, 9.551, 23.504], [9.719, 6.055, 23.512], [5.613, 0.832, 17.467], [8.682, 2.594, 19.89], [5.76, 0.798, 23.126], [4.51, 4.305, 21.544], [8.352, 6.051, 22.035], [5.936, 6.091, 19.65], [2.09, 9.357, 17.958], [4.509, 0.798, 21.539], [7.235, 4.3, 21.741], [7.418, 6.008, 18.194], [7.234, 0.799, 21.741], [3.294, 2.723, 19.815], [4.465, 6.058, 23.502], [8.616, 7.624, 18.042], [10.528, 5.505, 15.234], [5.763, 4.3, 23.129], [4.667, 0.746, 19.407], [7.233, 7.8, 21.744], [4.827, 4.364, 19.434], [1.982, 0.798, 21.737], [9.762, 0.8, 21.551], [9.721, 2.549, 23.506], [6.908, 9.55, 23.557], [1.98, 4.302, 21.731], [3.097, 9.547, 22.021], [4.466, 9.551, 23.494], [9.839, 0.767, 19.462], [4.162, 0.793, 16.093], [0.517, 0.798, 23.132], [9.761, 4.302, 21.552], [5.759, 7.799, 23.13], [0.618, 2.271, 19.045], [0.518, 4.298, 23.133], [0.628, 9.672, 19.378], [0.515, 7.797, 23.135], [3.244, 9.548, 16.035], [1.664, 6.044, 23.555], [0.967, 4.386, 17.878], [1.664, 2.552, 23.548], [5.766, 2.537, 19.49], [3.068, 0.797, 18.034], [9.96, 4.254, 19.386], [3.1, 6.049, 22.024], [8.35, 9.55, 22.033], [4.467, 2.55, 23.493], [2.0, 6.085, 18.402], [6.908, 2.549, 23.553], [3.462, 4.564, 17.876], [5.812, 9.566, 19.437], [8.352, 2.549, 22.032], [9.99, 7.846, 19.445], [3.099, 2.551, 22.019], [3.324, 9.492, 19.834], [8.595, 5.92, 19.905], [9.762, 7.796, 21.551], [0.597, 6.041, 19.804], [9.098, 6.916, 14.801], [4.726, 7.823, 19.419], [4.509, 7.798, 21.541], [10.251, 2.667, 15.61], [8.66, 5.62, 13.453], [5.878, 3.819, 14.205], [3.214, 2.584, 16.151], [7.31, 2.577, 17.806], [2.853, 10.11, 13.052], [5.992, 4.528, 17.563], [3.336, 7.672, 17.96], [4.457, 4.742, 15.723], [7.832, 10.359, 14.19], [7.433, 9.548, 17.777], [2.846, 8.222, 14.327], [7.469, 0.976, 9.859], [7.438, 1.993, 15.508], [8.7, 4.432, 17.817], [0.847, 7.67, 17.849], [6.927, 8.078, 10.796], [7.596, 4.165, 12.29]]}, "notes_on_the_results": {"known_limit": "Where our DFT code holds a lanthanide's 4f shell in the core, it uses pslibrary's PAW files with an added f projector. That projector was set by agreement with VASP, so a repeat in VASP isn't wholly independent. "}, "run_times": ["melt and quench of 2 cells with the learned potential PET-MAD, 64 runs (162 atoms): 2,104 to 6,999 s each on 4 vCPUs (AMD EPYC, Intel Xeon).", "r²SCAN relaxation in our DFT code, 127 runs (162 atoms): 196 to 1,359 s each on 16 vCPUs (AMD EPYC, Intel Xeon).", "HSE06 single point in our DFT code, 4 runs (162 atoms): 490 to 1,117 s each on 16 vCPUs (AMD EPYC, Intel Xeon)."]}